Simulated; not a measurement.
{"formula": "Ir2S3", "space_group": "Pbcn", "property": "relaxed structure and ground state", "method": {"name": "optB88-vdW", "program": "VASP 6.6.1", "in_general": "The crystal is relaxed with density functional theory in VASP, a plane-wave PAW code, using optB88-vdW, a nonlocal van der Waals functional, with spin. DFT starts from a learned potential's guess (PET-MAD or PET-OMat) where that lies near the starting structure, and from the starting structure too where the guess goes far. A few collinear magnetic orders are tried wherever a moment survives, and the relaxation keeps the starting symmetry unless such an order lowers it. All this is at 0 K, for perfectly ordered crystals, without zero-point energy, spin–orbit coupling or a Hubbard U. VASP gives the energies, forces and stresses, and our own optimiser moves the atoms and the cell, with the stress corrected for the finite cutoff."}, "structure": {"cell": {"a": 8.563, "b": 6.08, "c": 6.218}, "sites": [["Ir", "8d", 0.1083, 0.2491, 0.0298], ["S", "4c", 0, 0.5452, 0.25], ["S", "8d", 0.1503, 0.1092, 0.3908]], "relaxed_in": "optB88-vdW", "starting_structure": "a calculated one from the Materials Project", "before_relaxation": {"space_group": "Pbcn", "cell": {"a": 8.514, "b": 6.04, "c": 6.175}, "sites": [["Ir", "8d", 0.108, 0.2492, 0.0296], ["S", "4c", 0, 0.5447, 0.25], ["S", "8d", 0.1501, 0.1094, 0.3911]]}}, "values": {"volume_Å3_per_atom": 16.19, "density_g_per_cm3": 9.86, "formation_energy_eV_per_atom": -0.437, "band_gap_eV": 0.72, "least_direct_gap_eV": 0.75, "magnetic_order": "none"}, "notes_on_the_results": {"notes": ["Relaxed Ir₂S₃: space group Pbcn, 20 atoms in the primitive cell, 16.19 Å³ per atom, 9.86 g/cm³", "Neighbours: Ir has 6 S at 2.33 to 2.44 Å [IrS₆ octahedron, angles 78 to 109°]. S1 has 4 Ir (2 at 2.33 and 2 at 2.44 Å). S2 has 4 Ir at 2.37 to 2.43 Å. The shortest Ir–Ir distance is 3.31 Å.", "Formation energy: −0.437 eV per atom, from fcc Ir (space group Fm-3m) and orthorhombic S₈ (space group Fddd).", "Magnetism: no moments survive from a start with parallel spins.", "Band gap (optB88-vdW): 0.72 eV, indirect, from Γ to a point near k = (0, 0.23, 0). At their nearest, the two edges' k-points lie 0.24 Å⁻¹ apart. The least direct gap is 0.75 eV, at Γ. Here k is in the reciprocal axes of the conventional cell."]}, "run_times": {"this_calculation": ["VASP, optB88-vdW single point, 3 runs (20 atoms): from 58 s (3×3×3 k-mesh, spin-polarised, light settings) to 87 s (64 k-points) on 32 vCPUs (AMD EPYC), summing to 3.8 min.", "The learned potential PET-OMat, finite-difference Hessian to precondition DFT's relaxation (20 atoms): 8 s on 4 vCPUs (Intel Xeon).", "VASP, optB88-vdW relaxation (20 atoms, 36 k-points, 3 steps): 2.3 min on 32 vCPUs (AMD EPYC).", "VASP, optB88-vdW single point with band energies (20 atoms, 72 k-points, bands at 114 k-points): 3.8 min on 32 vCPUs (AMD EPYC).", "Together these used 5.3 vCPU-hours."]}}